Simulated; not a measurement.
{"formula": "Mg2Hf", "space_group": "I4/mmm", "property": "plasma frequency and Fermi velocity", "method": {"name": "r²SCAN", "program": "The DFT code and BoltzTraP2 26.3.1", "known_error": "In our tests on 28 metals, its plasma frequencies missed the measured ones by 13% in the median and were mostly too high, most of all in the magnets Fe and FeSn, at 1.7 and 2.6 times the measured."}, "notes": ["BoltzTraP2 interpolated the bands from 659 irreducible k-points. The sums over the Fermi surface are at 300 K, without spin–orbit coupling, averaged over magnetic domains. The plasma frequency is Drude's, unscreened. All electrons are taken to have one mean free path λ, which isn't calculated. Correlations that make electrons heavier are left out.", "These are the figures of the magnetic order that is given, and can change much with that order.", "The remaining notes are on the crystal's structure and ground state.", "r²SCAN can give a metal moments that are too large, or that the real one lacks, and can choose the wrong order."], "caution": "The crystal's structure or ground state is in some doubt; see the notes after the results.", "values": {"plasma_frequency_eV": 3.95, "rms_fermi_velocity_1e5_m_per_s": 5.49, "resistivity_times_mean_free_path_1e-16_ohm_m2": 18.8, "lowest_plasma_frequency_eV": 2.1, "highest_plasma_frequency_eV": 4.6, "resistivity_times_mean_free_path_along_best_axis_1e-16_ohm_m2": 14.2, "resistivity_times_mean_free_path_along_worst_axis_1e-16_ohm_m2": 54.8}, "structure": {"cell": {"a": 3.14, "c": 13.217}, "sites": [["Mg", "4e", 0, 0, 0.3335], ["Hf", "2a", 0, 0, 0]], "relaxed_in": "r²SCAN", "starting_structure": "a calculated one from the Alexandria database"}, "ground_state": {"method": "r²SCAN", "program": "dft", "energy_above_hull_meV_per_atom": 82, "magnetic_order": "antiferromagnetic", "kind_of_order_is_decided_in_this_method": false}, "notes_on_the_results": {"notes": ["The plasma frequency is 4.60 eV in the ab plane and 2.10 along c, with a root mean square of 3.95. On their own k-mesh, these sums have 0.43 states per eV and atom at the Fermi level.", "The resistivity times λ is 14.2 × 10⁻¹⁶ Ω m² in the ab plane and 54.8 along c, with a harmonic mean of 18.8.", "The remaining notes are on the crystal's structure and ground state.", "The magnetic order is undecided, since the lowest states are too close to rank with confidence.", "In its magnetic order, a distortion strains the crystal by up to 0.6% and shifts atoms by up to 0.02 Å, which is averaged out in the structure that is given."]}, "run_times": {"this_property": ["r²SCAN single point with band energies, 5 runs (12 atoms, 1,152 k-points, spin-polarised): from 1.8 min (bands at 91 k-points) to 2.1 min (bands at 257 k-points) on 16 vCPUs (AMD EPYC), summing to 9.4 min.", "BoltzTraP2, band interpolation and Boltzmann transport, 3 runs (12 atoms, 14 bands): from 6 s (91 irreducible k-points) to 10 s (659 irreducible k-points) on 4 vCPUs (AMD EPYC), summing to 22 s.", "Together these used 2.5 vCPU-hours."]}}